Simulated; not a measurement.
{"formula": "C20H14O2", "space_group": "P-1", "property": "point defect", "of": {"defect": "Cl on O's site"}, "method": {"name": "HSE06 supercell at one k-point, with the atoms held where r²SCAN+rVV10 left them after a search in PBEsol, and corrected for its size", "program": "VASP 6.6.1, with our DFT code for the band gap and the permittivities, and pydefect 0.10.1 for the correction"}, "notes": ["Charges from +1 to −1 were calculated, in a supercell of 108 atoms whose images lie 9.9 Å apart. There, at one mean-value k-point, away from Γ, VASP relaxed ten defect structures with PBEsol, and then, with r²SCAN+rVV10, the best at each charge that the defect held. A relaxation stops, often at its first step in the second functional, once it is predicted to gain under 4 meV more in the first or 8 meV in the second, and that gain is counted. One that runs out of steps may have up to 50 meV left. The size correction (after Kumagai and Oba) uses a static permittivity of 2.8 to 4.4 by axis.", "Only the nearest neighbours are listed, so longer bonds may be left out.", "The remaining notes are on the crystal's structure and ground state.", "In a crystal of molecules, the gap in r²SCAN+rVV10 was typically 35 to 45% narrower than by G₀W₀ in our tests."], "caution": "Some of these results are doubtful; see the notes after them.", "values": {"host_band_gap_eV": 3.58, "stable_charges": [1, 0], "further_charges_may_be_stable": true, "transition_levels": [{"charges": "+1/0", "above_valence_band_eV": 1.39, "below_conduction_band_eV": 2.19}]}, "structure": {"cell": {"a": 6.359, "b": 7.184, "c": 8.686, "alpha": 68.93, "beta": 82.37, "gamma": 63.92}, "sites": [["C", "2i", 0.0099, 0.1834, 0.1372], ["C", "2i", 0.0321, 0.2068, 0.2852], ["C", "2i", 0.1636, 0.213, 0.0104], ["C", "2i", 0.2087, 0.262, 0.3074], ["C", "2i", 0.2454, 0.2656, 0.4713], ["C", "2i", 0.3407, 0.2658, 0.0328], ["C", "2i", 0.3538, 0.589, 0.3617], ["C", "2i", 0.363, 0.2909, 0.1799], ["C", "2i", 0.3753, 0.3898, 0.4825], ["C", "2i", 0.4787, 0.6972, 0.3788], ["H", "2i", 0.0836, 0.8211, 0.6144], ["H", "2i", 0.1258, 0.862, 0.878], ["H", "2i", 0.1479, 0.1945, 0.8943], ["H", "2i", 0.2342, 0.6616, 0.2568], ["H", "2i", 0.4621, 0.2867, 0.9354], ["H", "2i", 0.463, 0.8519, 0.2863], ["H", "2i", 0.5051, 0.326, 0.1981], ["O", "2i", 0.1784, 0.1618, 0.5972]], "relaxed_in": "r²SCAN+rVV10", "starting_structure": "a measured one from the Crystallography Open Database"}, "ground_state": {"method": "r²SCAN+rVV10", "program": "our DFT code", "energy_above_hull_meV_per_atom": 198, "magnetic_order": "none"}, "notes_on_the_results": {"notes": ["VASP then ran HSE06 on two of the defect's structures and on the perfect cell, with the atoms held. Those are the states that were stable in r²SCAN or might become so, and the hybrid hasn't tested any other charge. The valence-band top is the perfect cell's highest level, moved by r²SCAN's step from its k-point to the true top, and the gap of 3.6 eV is HSE06's by our DFT code.", "As the Fermi level rises through the gap, the defect's charge goes from +1 to 0. (+1/0) lies 1.39 eV above the valence-band top and 2.19 eV below the conduction-band bottom. No negative state was found to be stable in the gap.", "Counting from the valence-band top, the study from r²SCAN+rVV10's energies, in the same gap, has (+1/0) at 1.31 eV.", "At a charge of +1, it has 1 C at 1.69 Å, where O had 1 C at 1.23 Å, and lies 0.3 Å off the site. At a charge of 0, with one unpaired electron, it has 1 C at 1.72 Å, where O had 1 C at 1.23 Å, and lies 0.4 Å off the site.", "At a charge of −1 the extra electrons spread widely from each of the search's usual starting structures that settled in PBEsol, whose conduction band lies too low. A DX centre isn't ruled out.", "HSE06 often makes so wide a gap too narrow, by a few tenths of an eV or, in the widest, by over 2 eV, so levels may lie further from one edge or both than is given, and one just inside the true gap may be missed.", "The remaining notes are on the crystal's structure and ground state.", "Its volume ends 9% smaller than in the measured structure from which it began. The calculation leaves out thermal and zero-point expansion."], "on_the_method": {"known_error": "Twenty donors' levels were 0.13 eV from measured ones on average, but the eight deeper than 0.1 eV were 0.3 off and the worst 1.2."}}, "run_times": {"this_property": ["Our DFT code, r²SCAN single point, 2 runs (36 atoms): 6 s (32 k-points) and 9 s (120 k-points) on 16 vCPUs (AMD EPYC).", "Our DFT code, r²SCAN single point with band energies, 4 runs (36 atoms): from 8 s (32 k-points, bands at 38 k-points) to 12 s (32 k-points, bands at 118 k-points) on 16 vCPUs (AMD EPYC), summing to 37 s.", "Our DFT code, HSE06 single point with band energies (36 atoms, 32 k-points, bands at 1 k-point): 3.3 min on 16 vCPUs (AMD EPYC).", "Our DFT code, r²SCAN DFPT Γ-point phonons, permittivity and Born charges with their ground state (36 atoms, 60 k-points, further k-points of its own for the field's response): 89 s on 16 vCPUs (AMD EPYC).", "pydefect, finite-size charge corrections, 10 runs: 2 s each on 4 vCPUs, summing to 20 s.", "Its runs, timed or not, include those on the perfect crystal, and the semilocal search for the defect's structures."]}}